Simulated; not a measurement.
{"formula": "WPd6Cu5", "space_group": "Cmmm", "property": "electric field gradients and quadrupole couplings", "method": {"name": "r²SCAN", "program": "our DFT code", "known_error": "In our tests on 74 crystals, 83 quadrupole couplings of various elements lay typically 10% from the measured ones, and within 25% four times in five, though small ones can be far off."}, "notes": ["The gradients are for atoms at rest. Vzz is the tensor's principal value of largest size. A coupling is the size of eQVzz/h, for the isotope's tabulated quadrupole moment Q (Stone, IAEA, INDC(NDS)-0833, 2021). A site's number counts its element's sites in the structure's order.", "Spin–orbit coupling is left out, which can move the gradients at and beside W. In our tests it moved some heavy elements' by next to nothing, and Bi's in Bi₂Se₃ by over half.", "We haven't compared a gradient at W with measurement, so the known error doesn't cover it."], "caution": "Some of these results are doubtful; see the notes after them.", "structure": {"cell": {"a": 3.93, "b": 11.766, "c": 7.05}, "sites": [["W", "2a", 0, 0, 0], ["Pd", "4l", 0, 0.5, 0.2489], ["Pd", "8n", 0, 0.1662, 0.2496], ["Cu", "2d", 0, 0, 0.5], ["Cu", "4i", 0, 0.3343, 0], ["Cu", "4j", 0, 0.3342, 0.5]], "relaxed_in": "r²SCAN", "starting_structure": "a calculated one from the Alexandria database"}, "values": {"sites": {"W": {"Vzz_1e21_V_per_m2": 2.85, "asymmetry": 0.7}, "Pd1": {"Vzz_1e21_V_per_m2": -6.74, "asymmetry": 0.45, "isotope": "105Pd", "quadrupole_coupling_size_MHz": 108, "highest_NQR_line_MHz": 31.1}, "Pd2": {"Vzz_1e21_V_per_m2": 6.99, "asymmetry": 0.3, "isotope": "105Pd", "quadrupole_coupling_size_MHz": 112, "highest_NQR_line_MHz": 32.9}, "Cu1": {"Vzz_1e21_V_per_m2": -1.07, "asymmetry": 0.64, "Vzz_axis": "along b", "isotope": "63Cu", "quadrupole_coupling_size_MHz": 5.67, "highest_NQR_line_MHz": 3.02}, "Cu2": {"Vzz_1e21_V_per_m2": -3.05, "asymmetry": 0.05, "Vzz_axis": "along c", "isotope": "63Cu", "quadrupole_coupling_size_MHz": 16.2, "highest_NQR_line_MHz": 8.12}, "Cu3": {"Vzz_1e21_V_per_m2": 0.73, "asymmetry": 0.95, "Vzz_axis": "along b", "isotope": "63Cu", "quadrupole_coupling_size_MHz": 3.86, "highest_NQR_line_MHz": 2.2}}}, "ground_state": {"method": "r²SCAN", "program": "our DFT code", "energy_above_hull_meV_per_atom": 38, "magnetic_order": "none"}, "notes_on_the_results": {"notes": ["At Cu3, a coarser mesh of k-points changes the gradient by 13%.", "By Löwdin's projections, Cu1's d orbitals hold 9.79 electrons, and dxy + dx²−y² − (dxz + dyz)/2 − dz² is 0.00, with z along the axis of Vzz; Cu2's d orbitals hold 9.72 electrons, and dxy + dx²−y² − (dxz + dyz)/2 − dz² is −0.04, with z along the axis of Vzz; Cu3's d orbitals hold 9.79 electrons, and dxy + dx²−y² − (dxz + dyz)/2 − dz² is −0.01, with z along the axis of Vzz. These counts move charge from anions to cations, so they compare only between sites with like neighbours, and to about 0.03 electron. A positive imbalance makes Vzz more positive, but uneven p orbitals, which aren't counted, often outweigh it.", "The gradient at Pd1 and Pd2 is what is left of large parts that cancel. In our repeats of gradients over 0.3 × 10²¹ V/m² that passed our other checks, our DFT code's and VASP's sizes differed by over a quarter at 3 of 36 sites of Pd and 12 of 55 of Pt.", "At W, Pd1 and Pd2, a coarser mesh of k-points may change the gradient by up to a quarter, or by 0.04 × 10²¹ V/m² where it is small.", "Where the asymmetry is near 1, Vzz's sign and axis say little."]}, "run_times": {"this_property": ["Our DFT code, r²SCAN single point with electric field gradients (12 atoms, 1,152 k-points): 17 s on 16 vCPUs (AMD EPYC).", "Our DFT code, r²SCAN single point with electric field gradients (12 atoms, 540 k-points): 62 s on 4 vCPUs (Intel Xeon).", "Our DFT code, r²SCAN single point (12 atoms, 540 k-points): 1.9 min on 4 vCPUs (Intel Xeon).", "Together these used 16 vCPU-minutes."]}}